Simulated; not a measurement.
{"fragment": "SiBr4", "formula": "SiBr4", "covered_by": "Si*, 16 in the cell, or 11.8 a nm²", "face": "Mo₃Si(110)", "about": "Part of a network of reactions for the thermal atomic layer deposition of Mo3Si on itself. The slab was cut from the crystal at rev-vdW-DF2's lattice (a = 4.891 Å), and is 6.7 Å thick, with its lowest 44% of atoms held and Si outermost. In rev-vdW-DF2 it had the lowest surface energy of 15 endings of 5 low-index faces that aren't polar, each in its smallest cell, at chemical potentials midway between those of the film's equilibria with its two neighbouring solids. In rev-vdW-DF2's tests of this slab with Cl, CO and an adatom, a finer k-mesh than the energies' moved an energy of adsorption by up to 0.008 eV (0.5%), a wider cell (where the site was the same) by 0.005 eV (0.3%), and more held layers by 0.05 eV (3.1%), where the percentages are of those energies' mean size.", "method": "Plane-wave PAW DFT in our DFT code. rev-vdW-DF2 made the structures and vibrations, from starts that learned potentials proposed, and r²SCAN+rVV10, optB88-vdW and RPBE are single points on those structures. optB88-vdW is close kin to rev-vdW-DF2, so their agreement shows little. RPBE has no dispersion, so it binds large fragments too weakly, to the slab and to each other. A star marks what is adsorbed. Energies are electronic, with no zero-point energy unless they say so. PET-MAD ran with D3 dispersion. The slab is Mo48Si24, with its lowest 32 atoms held, in a cell of 1.35 nm² by 27.5 Å, with a dipole correction. Its k-mesh is 2×2 shifted for structures and 3×3 shifted for energies, which are extrapolated from a Gaussian smearing of 0.2 eV. Each energy had a search for lower electronic states. rev-vdW-DF2's also tested for a magnet, and the other methods have spin only where it found one. In a bond or a structure the slab's atoms are marked (s) and the layer's (l), and z is from the slab's highest atom under the layer alone. Atoms count as bonded within 1.22 times the sum of their covalent radii plus 0.1 Å, and hollows of different stacking aren't told apart. Wavenumbers are with the slab held still, so by the reduced mass the stretch of a bond to one of its atoms is too low, by up to about half where that atom is much the lighter. The layer is held still too, so the stretch of a heavy atom's bond to one of its light atoms can be several times too low. The layer serves as the surface. Its atoms stay near their places in the lowest arrangement found in which all touch the slab, and none of the slab's moves by over about 1.8 Å. Each energy is taken against that layer alone. Whatever the equation names is added to the whole layer. Whether such a layer would form, or last at a process's temperature, isn't tested here.", "the_layer_alone_in_rev-vdW-DF2": {"copies_by_their_bonds": {"Si to 2 Mo and 2 Si": 10, "Si to 3 Mo and 2 Si": 4, "Si to 1 Mo and 1 Si": 2}, "contacts_of_bonding_length_between_copies": {"Si–Si": 18}}, "known_errors": ["Against 9 binding energies of H, O and small molecules on Ru, Rh and Ir, derived from measurements, the mean absolute error was 0.33 eV (29% of the mean size) in rev-vdW-DF2, 0.49 (43%) in r²SCAN+rVV10, 0.33 (29%) in optB88-vdW and 0.29 (25%) in RPBE. In rev-vdW-DF2, all of them were too strong. RPBE's error is mostly that of NH₃ and two alkanes, which it binds too weakly or not at all. In rev-vdW-DF2, 7 differences between them of over 0.2 eV (0.61 on average) were 25% off, and 100% had the right sign. So rev-vdW-DF2 missed our pass mark (0.2 eV and 25%, with differences under 50% off and 85% right in sign). Trends between faces are barely tested. No measured case had a halogen, a precursor or a large ligand, or was on Mo or a compound.", "That check is of clean faces. Among spectators only two values were checked, water's binding among O on Ru and CO's barrier to burning among O on Rh (with 0.44 of a layer, against the measured 0.5), and the mean absolute error was 0.18 eV (20% of the mean size) in rev-vdW-DF2, 0.33 (37%) in r²SCAN+rVV10, 0.18 (21%) in optB88-vdW and 0.27 (30%) in RPBE. These are too few for a pass.", "A lower arrangement may exist. A fragment that is no step's reactant has seldom had such a start.", "Of 161 random states and tops on covered faces, a search twice as long from another seed found one lower by over 0.1 eV for 29 (18%), by 1.12 eV at most, and only a higher one for 25. It found one for 1 of the 2 that had none.", "In 14 random cases with no spin in the narrower cells, VASP's r²SCAN+rVV10 gave the saddles' heights over their two ends within 0.008 eV of this program's on average (1.0% of their mean size), and 0.04 eV at worst."], "search": "The learned potential PET-MAD relaxed 112 starts, and then 96 changes to the lowest. The starts brought the free molecule down onto the layer, so a lower form may lie behind a barrier. Another learned potential relaxed the lowest again, with more starts. DFT relaxed 5 of the proposed structures.", "reaction": "SiBr4(g) → SiBr4*", "its_energy_eV": {"covered": {"rev-vdW-DF2": -0.58, "r²SCAN+rVV10": -0.58, "optB88-vdW": -0.7, "RPBE": 0.3, "range": "1.00 eV, 185% of their mean size (0.12 eV without RPBE)", "signs": "differ, but only by RPBE's"}, "clean": {"rev-vdW-DF2": -0.65, "r²SCAN+rVV10": -0.67, "optB88-vdW": -0.73, "RPBE": 0.42}}, "rise_from_the_clean_face_eV": {"rev-vdW-DF2": 0.07, "r²SCAN+rVV10": 0.09, "optB88-vdW": 0.02, "RPBE": -0.12, "range": "0.21 eV, of values near zero (0.07 eV without RPBE)", "signs": "differ, but only by RPBE's"}, "in_rev-vdW-DF2": {"bonded": "no bond to the slab", "bonded_on_the_clean_face": "Br to 1 Mo (×2)", "bonds_to_the_slab_Å": "none, and the nearest contact is 3.65 Å", "own_bonds_Å": {"Br1–Si2": 2.21, "Si2–Br3": 2.21, "Si2–Br4": 2.22, "Si2–Br5": 2.22}, "bader_charge_e": -0.02, "bader_charges_e": {"Br1": -0.62, "Si2": 2.48, "Br3": -0.62, "Br4": -0.63, "Br5": -0.63}, "work_function_eV": {"the_layer_alone": 4.67, "with_it": 4.52}, "wavenumbers_cm-1": "9 12 16 26 29 29 82 84 124 126 126 227 450 456 470", "structure_Å": "Br1 0.00 0.00 7.39; Si2 -0.31 0.23 5.22; Br3 -1.81 1.83 4.86; Br4 1.61 0.76 4.25; Br5 -1.07 -1.67 4.37"}, "notes": ["SiBr4* is bound differently on the clean face (Br to 1 Mo (×2)), so the two faces' values are of unlike states."], "run_times": ["a search for a fragment's layers with the learned potential PET-MAD (104 atoms): 2,033 s on 16 vCPUs (AMD EPYC).", "anneals by molecular dynamics, and relaxations with a learned potential, and not DFT (88 atoms): 132 s on one shared H100.", "relaxations with a learned potential, and not DFT, 2 runs (88 to 93 atoms): 1 to 20 s each on one shared H100.", "rev-vdW-DF2 relaxation of a slab in our DFT code, 9 runs (88 to 93 atoms): 68 to 657 s each on 16 vCPUs (AMD EPYC, Intel Xeon).", "rev-vdW-DF2 single point on a slab in our DFT code, with a search for lower electronic states, 4 runs (88 to 93 atoms): 33 to 460 s each on 16 vCPUs (AMD EPYC).", "a search for a fragment's poses with the learned potential PET-MAD (93 atoms): 687 s on 16 vCPUs (AMD EPYC).", "r²SCAN+rVV10 single point on a slab in our DFT code, with a search for lower electronic states, 2 runs (88 to 93 atoms): 258 to 497 s each on 16 vCPUs (AMD EPYC, Intel Xeon).", "optB88-vdW single point on a slab in our DFT code, with a search for lower electronic states, 2 runs (88 to 93 atoms): 79 to 126 s each on 16 vCPUs (AMD EPYC, Intel Xeon).", "RPBE single point on a slab in our DFT code, with a search for lower electronic states, 2 runs (88 to 93 atoms): 60 to 124 s each on 16 vCPUs (Intel Xeon).", "rev-vdW-DF2 force constants of an adsorbate by finite differences in our DFT code (93 atoms): 701 s on 16 vCPUs (Intel Xeon)."]}